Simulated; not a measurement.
{"formula": "Ba2ZnOsO6", "space_group": "Fm-3m", "property": "vacancy", "of": {"defect": "Os vacancy", "charge": 0}, "method": {"name": "r²SCAN supercell, relaxed in a fixed cell", "program": "dft", "known_error": "In 25 pure metals the vacancy's energy was 0.3 eV from the measured one on average and up to 1.1 eV off; no alloy or metallic compound was checked, and of magnetic compounds only two oxides, whose O vacancies were 0.3 and 0.9 eV too high."}, "notes": ["The values leave out spin–orbit coupling.", "The remaining notes are on the crystal's structure and ground state.", "Without a U, r²SCAN can turn an insulating oxide or halide with moments into a metal.", "The magnetic orders were compared without spin–orbit coupling, which is strong on Os, and can change which is lowest.", "r²SCAN can give a metal moments that are too large, or that the real one lacks, and can choose the wrong order."], "caution": "The crystal's structure or ground state is in some doubt; see the notes after the results.", "structure": {"cell": {"a": 8.092}, "sites": [["Ba", "8c", 0.25, 0.25, 0.25], ["Zn", "4a", 0, 0, 0], ["Os", "4b", 0.5, 0.5, 0.5], ["O", "24e", 0.2613, 0, 0]], "relaxed_in": "r²SCAN", "starting_structure": "a calculated one from the Open Quantum Materials Database"}, "values": {"formation_energy_with_its_atom_put_in_its_element_eV": null, "element_as": null, "change_of_net_moment_muB": null}, "ground_state": {"method": "r²SCAN", "program": "dft", "energy_above_hull_meV_per_atom": 0, "magnetic_order": "ferromagnetic"}, "notes_on_the_results": {"notes": ["Its energy isn't settled. It seems to shift the Fermi level of so small a supercell, which can make its energy far too high. It changes the moments of atoms over 5.7 Å away by up to 0.8 μB, so the supercell has left the crystal's magnetic state. In a supercell of 60 atoms that repeats every 9.9 Å, the calculation gave 7.17 eV for the vacancy, against hcp Os (space group P6_3/mmc). The cell's net moment changed by −8.02 μB. A lone vacancy's energy in this crystal may be very different, so nothing here counts as a value. A learned potential (PET-OMat) gave DFT its first guess.", "The remaining notes are on the crystal's structure and ground state.", "The Os ions lie on a symmetry axis and, by a rough count from the net moment, may have their d level partly filled. Uniform strains that split it led to no clearly lower state, but no run started from a Jahn–Teller distortion that alternates from ion to ion. So r²SCAN could have missed a gap that needs such a distortion, or an order of the orbitals or charges."]}, "run_times": {"this_property": ["The learned potential PET-OMat, relaxations of a supercell with a vacancy (59 atoms, 1 defect position): 42 s on 16 vCPUs (AMD EPYC).", "r²SCAN relaxation in a fixed cell, 5 runs (3×3×3 k-mesh, spin-polarised): from 67 s to 2.6 min (both of those: 59 atoms, 9 steps) on 16 vCPUs, summing to 10 min.", "r²SCAN single point, 2 runs (10 atoms, spin-polarised): 23 s (162 k-points) and 2.7 min (1,152 k-points) on 4 vCPUs (Intel Xeon 6975P-C).", "r²SCAN single point, 2 runs (59 atoms, spin-polarised): 59 s (3×3×3 k-mesh) and 6.7 min (192 k-points) on 16 vCPUs (Intel Xeon).", "Together these used 5.2 vCPU-hours.", "Its runs, timed or not, include those on the perfect crystal, but not any shared ones behind its element's energy."]}}